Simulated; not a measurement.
{"formula": "CaTi2Bi2O", "space_group": "P4/mmm", "property": "plasma frequency and Fermi velocity", "method": {"name": "r²SCAN", "program": "The DFT code and BoltzTraP2 26.3.1", "known_error": "In our tests on 28 metals, its plasma frequencies missed the measured ones by 13% in the median and were mostly too high, most of all in the magnets Fe and FeSn, at 1.7 and 2.6 times the measured."}, "notes": ["BoltzTraP2 interpolated the bands from 144 irreducible k-points. The sums over the Fermi surface are at 300 K, without spin–orbit coupling. The plasma frequency is Drude's, unscreened. All electrons are taken to have one mean free path λ, which isn't calculated. Correlations that make electrons heavier are left out.", "These are the figures of the magnetic order that is given, and can change much with that order.", "The remaining notes are on the crystal's structure and ground state.", "r²SCAN can give a metal moments that are too large, or that the real one lacks, and can choose the wrong order."], "caution": "The crystal's structure or ground state is in some doubt; see the notes after the results.", "structure": {"cell": {"a": 4.056, "c": 8.138}, "sites": [["Ca", "1a", 0, 0, 0], ["Ti", "2e", 0, 0.5, 0.5], ["Bi", "2h", 0.5, 0.5, 0.233], ["O", "1b", 0, 0, 0.5]], "relaxed_in": "r²SCAN", "starting_structure": "a calculated one, made by putting other elements into a structure from the Materials Project or the Crystallography Open Database and relaxing it with the learned potential PET-OMat"}, "values": {"plasma_frequency_eV": 1.59, "rms_fermi_velocity_1e5_m_per_s": 2.99, "resistivity_times_mean_free_path_1e-16_ohm_m2": 62.7}, "ground_state": {"method": "r²SCAN", "program": "dft", "energy_above_hull_meV_per_atom": 54, "magnetic_order": "antiferromagnetic"}, "notes_on_the_results": {"notes": ["On their own k-mesh, these sums have 0.24 states per eV and atom at the Fermi level.", "The resistivity times λ is 64.4 × 10⁻¹⁶ Ω m² in the ab plane and 59.7 along c, with a harmonic mean of 62.7.", "The remaining notes are on the crystal's structure and ground state.", "In its magnetic order, a distortion strains the crystal by up to 1.1% and shifts atoms by up to 0.05 Å, which is averaged out in the structure that is given."]}, "run_times": {"this_property": ["r²SCAN single point with band energies, 3 runs (12 atoms, 400 k-points, spin-polarised): from 46 s (bands at 320 k-points) to 1.7 min (bands at 144 k-points) on 16 vCPUs, summing to 3.5 min.", "BoltzTraP2, band interpolation and Boltzmann transport, 2 runs (12 atoms, 12 bands): 3 s (144 irreducible k-points) and 4 s (61 irreducible k-points) on 4 vCPUs (AMD EPYC).", "Together these used 56 vCPU-minutes."]}}